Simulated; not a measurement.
{"formula": "SrCa2SiO", "space_group": "P4/mmm", "property": "Bader charges", "method": {"name": "r²SCAN, with Bader's analysis of the density", "program": "our DFT code", "known_error": "In our tests on over 100 crystals, our DFT code's and VASP's mean charges of an element differed by 0.01 e in the median, and by about 0.3 e at most, in perchlorates, where our DFT code's match a calculation with all the electrons."}, "notes": ["A Bader charge is not an oxidation state: in a salt it's usually smaller, and in an alloy it also counts how the atoms share the space.", "Our own script averages the atoms' charges, and gives any maximum of the density on a bond between two like atoms of a non-metal or metalloid to those atoms.", "Electrons between the atoms, as in an electride, count as an atom's unless the density has a maximum there."], "caution": "The crystal's structure or ground state is in some doubt; see the notes after the results.", "structure": {"cell": {"a": 4.755, "c": 4.947}, "sites": [["Sr", "1a", 0, 0, 0], ["Ca", "2e", 0, 0.5, 0.5], ["Si", "1c", 0.5, 0.5, 0], ["O", "1b", 0, 0, 0.5]], "relaxed_in": "r²SCAN", "starting_structure": "a calculated one from the Alexandria database"}, "values": {"mean_charges_e": {"Sr": 1.33, "Ca": 1.37, "Si": -2.52, "O": -1.55}, "mean_basin_volumes_Å3": {"Sr": 18.7, "Ca": 14.7, "Si": 48.2, "O": 15.4}}, "ground_state": {"method": "r²SCAN", "program": "our DFT code", "energy_above_hull_meV_per_atom": 60, "magnetic_order": "none"}, "notes_on_the_results": {"notes": ["The remaining notes are on the crystal's structure and ground state.", "The ground state's bands, in r²SCAN, touch or overlap only slightly, and that functional can close a real gap."]}, "run_times": {"this_property": ["Our DFT code, r²SCAN single point with Bader charges (5 atoms, 768 k-points): 9 s on 4 vCPUs (AMD EPYC)."]}}